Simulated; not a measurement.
{"formula": "K3Cd2SbO6", "space_group": "C2/m", "property": "spin–orbit splittings at the band edges", "method": {"name": "r²SCAN with spin–orbit coupling", "program": "dft", "known_error": "In our tests on 11 semiconductors with no atom heavier than tellurium, r²SCAN's split-off energies were typically 5% under the measured ones (in Carrier and Wei, arXiv:cond-mat/0403409), while its gaps are usually too narrow, and its spin splittings have had only one test against measurement (Sakano et al., arXiv:1205.3005)."}, "notes": ["The bands, and so the gap, were made self-consistent with spin–orbit coupling, with no atom moved.", "The crystal has an inversion, which with time reversal keeps every level twofold, so no band's spins are split.", "Coordinates of k are in the reciprocal axes of the conventional cell.", "The remaining notes are on the crystal's structure and ground state.", "The gap of an oxide of Zn, Cd, In or tetravalent Sn in r²SCAN is often half the real one."], "values": {"r²SCAN_gap_without_the_coupling_eV": 2.36, "r²SCAN_gap_with_the_coupling_eV": 2.36, "valence_top_at": "near k = (0.64, 0, 0.02)", "conduction_bottom_at": "Γ", "valence_spin_splitting_meV": 0, "valence_spin_splitting_coefficient_α_eV_Å": 0, "conduction_spin_splitting_meV": 0, "conduction_spin_splitting_coefficient_α_eV_Å": 0}, "structure": {"cell": {"a": 5.797, "b": 10.029, "c": 6.353, "beta": 107.64}, "sites": [["K", "2a", 0, 0, 0], ["K", "4g", 0, 0.324, 0], ["Cd", "4h", 0, 0.1659, 0.5], ["Sb", "2d", 0, 0.5, 0.5], ["O", "4i", 0.2735, 0, 0.6895], ["O", "8j", 0.2084, 0.3542, 0.6859]], "relaxed_in": "r²SCAN", "starting_structure": "a calculated one from the Alexandria database"}, "ground_state": {"method": "r²SCAN", "program": "dft", "energy_above_hull_meV_per_atom": 0, "magnetic_order": "none"}, "notes_on_the_results": {"notes": ["Without the coupling, neither edge is a threefold level that lies clear of the other bands, so no split-off energy is given."]}, "run_times": {"this_property": ["r²SCAN+SOC single point with band energies (12 atoms, 60 k-points, with a search for the band edges over many further k-points): 13 s on 16 vCPUs (AMD EPYC)."]}}